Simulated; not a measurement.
{"series": "Co adatoms on Si(100), with different endings", "what_changes": "the surface's ending", "about": "These values are gathered from the members' own records, and the series may have further members that aren't given here. A pair of members is compared in the methods that have both. The methods disagree on it if two put it in opposite orders, each by more than any stated margin, and it's otherwise too close to tell if one is within that margin. Signs are counted likewise. A percentage is null where the mean size is within the margin. Agreement between methods doesn't show that they're right.", "quantities": [{"quantity": "barrier for hopping, in the easiest direction, in eV", "methods_and_checks": ["Plane-wave PAW in the DFT code. Sites and paths were searched on a learned potential that was corrected to each member's first method, and were converged in every semilocal one, while any hybrid's values are single points. A barrier for hopping is the highest saddle on the lowest route that was found from the adatom's lowest site to a copy of it, less that site's energy. On flat faces, mostly of metals, r²SCAN+rVV10's barriers have a median error of 26% against 87 measurements, which misses our mark of 20%. Only 9 of them weren't on metals."], "members": [{"member": "Si(100)-(2×1), with one Cl on each dimer atom", "note": "Its own record lists a doubt.", "r²SCAN+rVV10": 0.827, "rev-vdW-DF2": 1.11, "PBEsol": 1.345}, {"member": "Si(100)-(2×1), with one H on each dimer atom", "note": "Its own record lists a doubt. The search's lowest site opens no bond of the surface's caps. A separate start, with the atom inside one of the surface's bonds to H, ended with one Si–H bond open, 2.14 eV higher in r²SCAN+rVV10. That is only a local minimum, and other such structures, which can be far lower, weren't sought.", "r²SCAN+rVV10": 0.858, "rev-vdW-DF2": 1.012, "PBEsol": 1.246, "HSE06": 0.608}, {"member": "Si(100)-(2×1), with one OH and one H on each dimer, and every OH on the same side of the row", "note": "Its own record lists a doubt. The search's lowest site opens no bond of the surface's caps. A separate start, with the atom inside one of the surface's bonds to H, ended with one O–H bond open, 1.29 eV higher in r²SCAN+rVV10. That is only a local minimum, and other such structures, which can be far lower, weren't sought.", "r²SCAN+rVV10": 1.006, "HSE06": 0.727}], "agreement": {"margin": 0.02, "all methods": {"on_each_member's_sign": {"agree": 3, "disagree": 0}, "on_each_pair's_order": {"agree": 1, "disagree": 1}}, "rev-vdW-DF2 against r²SCAN+rVV10": {"on_each_member's_sign": {"agree": 2, "disagree": 0}, "on_each_pair's_order": {"agree": 0, "disagree": 1}, "mean_difference": 0.219, "mean_absolute_difference_as_percent_of_the_mean_size": 25.9, "mean_absolute_difference_in_changes_between_members_as_percent_of_their_mean_size": 416.1}, "PBEsol against r²SCAN+rVV10": {"on_each_member's_sign": {"agree": 2, "disagree": 0}, "on_each_pair's_order": {"agree": 0, "disagree": 1}, "mean_difference": 0.453, "mean_absolute_difference_as_percent_of_the_mean_size": 53.8, "mean_absolute_difference_in_changes_between_members_as_percent_of_their_mean_size": 419.4}, "HSE06 against r²SCAN+rVV10": {"on_each_member's_sign": {"agree": 2, "disagree": 0}, "on_each_pair's_order": {"agree": 1, "disagree": 0}, "mean_difference": -0.265, "mean_absolute_difference_as_percent_of_the_mean_size": 28.4, "mean_absolute_difference_in_changes_between_members_as_percent_of_their_mean_size": 19.6}}}, {"quantity": "adsorption energy, in eV", "methods_and_checks": ["Plane-wave PAW in the DFT code. Sites and paths were searched on a learned potential that was corrected to each member's first method, and were converged in every semilocal one, while any hybrid's values are single points. An adsorption energy is from the clean slab and the free atom, and is negative where the atom binds. Against 26 measured adsorption energies of metal atoms, nearly all on metals, r²SCAN+rVV10's median error is 26% (0.53 eV; always guessing the measured median gives 15%), and it binds too strongly in 21. That misses our mark of 10%."], "members": [{"member": "Si(100)-(2×1), with one Cl on each dimer atom", "note": "Its own record lists a doubt.", "r²SCAN+rVV10": -3.479, "rev-vdW-DF2": -4.038, "PBEsol": -5.074, "HSE06+D3(BJ)": -2.281}, {"member": "Si(100)-(2×1), with one H on each dimer atom", "note": "Its own record lists a doubt. The search's lowest site opens no bond of the surface's caps. A separate start, with the atom inside one of the surface's bonds to H, ended with one Si–H bond open, 2.14 eV higher in r²SCAN+rVV10. That is only a local minimum, and other such structures, which can be far lower, weren't sought.", "r²SCAN+rVV10": -3.49, "rev-vdW-DF2": -3.906, "PBEsol": -4.933, "HSE06+D3(BJ)": -2.086}, {"member": "Si(100)-(2×1), with one OH and one H on each dimer, and every OH on the same side of the row", "note": "Its own record lists a doubt. The search's lowest site opens no bond of the surface's caps. A separate start, with the atom inside one of the surface's bonds to H, ended with one O–H bond open, 1.29 eV higher in r²SCAN+rVV10. That is only a local minimum, and other such structures, which can be far lower, weren't sought.", "r²SCAN+rVV10": -3.724, "PBEsol": -5.165, "HSE06+D3(BJ)": -2.282}, {"member": "bare Si(100), with buckled dimers (p(2×2))", "note": "Its own record lists a doubt, and the adatom is only metastable on the surface. A rearranged structure has an adsorption energy of -5.29 eV in r²SCAN+rVV10.", "r²SCAN+rVV10": -3.888, "rev-vdW-DF2": -4.332, "PBEsol": -5.258}], "agreement": {"margin": 0.02, "all methods": {"on_each_member's_sign": {"agree": 4, "disagree": 0}, "on_each_pair's_order": {"agree": 4, "disagree": 0, "too_close_to_tell": 2}}, "PBEsol against r²SCAN+rVV10": {"on_each_member's_sign": {"agree": 4, "disagree": 0}, "on_each_pair's_order": {"agree": 5, "disagree": 0, "too_close_to_tell": 1}, "mean_difference": -1.46, "mean_absolute_difference_as_percent_of_the_mean_size": 40.1, "mean_absolute_difference_in_changes_between_members_as_percent_of_their_mean_size": 46.3}, "rev-vdW-DF2 against r²SCAN+rVV10": {"on_each_member's_sign": {"agree": 3, "disagree": 0}, "on_each_pair's_order": {"agree": 2, "disagree": 0, "too_close_to_tell": 1}, "mean_difference": -0.473, "mean_absolute_difference_as_percent_of_the_mean_size": 13.1, "mean_absolute_difference_in_changes_between_members_as_percent_of_their_mean_size": 35.0}, "HSE06+D3(BJ) against r²SCAN+rVV10": {"on_each_member's_sign": {"agree": 3, "disagree": 0}, "on_each_pair's_order": {"agree": 1, "disagree": 0, "too_close_to_tell": 2}, "mean_difference": 1.35, "mean_absolute_difference_as_percent_of_the_mean_size": 37.8, "mean_absolute_difference_in_changes_between_members_as_percent_of_their_mean_size": 99.6}}}]}